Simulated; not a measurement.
{"formula": "CeAmZr2O7", "space_group": "Imma", "property": "magnetic ground state among collinear orders", "method": {"name": "r²SCAN+U (U = 1 eV on Ce)", "program": "dft", "known_error": "On oxides and halides of Ce and uranium we have tested it on only two measured magnets, which are too few to give its error."}, "notes": ["The moments are spins alone, and a site's is that within a sphere whose radius is about 0.4 of its atom's shortest bond.", "A label such as O1 counts that element's sites, in the structure's order.", "The values with spin–orbit coupling rest on a further run, with no atom moved and the spins started along c. All the others leave it out. A small change in Ce's spin doesn't show that the coupling matters little.", "One compound that might be among its lowest competing phases, Ce₅Am₁₁O₂₄ (structure by analogy, space group P1, with 40 atoms in its primitive cell), went uncalculated, so the energy above the hull may be too low.", "Nearly all the compounds of Am from which the hull is built are copies of like elements' compounds, so a missing competing phase is likelier than usual.", "A partly filled 5f shell has several states in r²SCAN, and a calculation can end in one that is up to 0.1 eV per atom above the lowest, with another gap and another ranking of the magnetic orders. In our tests against measurement, r²SCAN bound trivalent americium too weakly, by about 0.8 eV for each Am atom, and tetravalent by 0.4. So it can make americium divalent where it really isn't.", "The moments on americium are the spins alone, without the orbital moment. In trivalent americium, the usual kind, the orbital moment cancels the spin, so americium may really have no moment.", "The electrons with a U may settle in several states, and this is the lowest that a search found in this cell. The moment on Ce is the spin alone, without the orbital moment, which opposes the spin and is usually larger.", "r²SCAN puts the filled 5f levels of americium too high and the empty ones too low, so the real gap may be much wider than r²SCAN's, as it was by 1.5 to 2 eV in our tests of three dioxides.", "The ground state's two gaps alone don't show whether spin–orbit coupling has inverted the bands."], "caution": "Some of these results are doubtful; see the notes after them.", "structure": {"cell": {"a": 7.58, "b": 7.563, "c": 10.703}, "sites": [["Ce", "4a", 0, 0, 0], ["Am", "4c", 0.25, 0.25, 0.25], ["Zr", "4b", 0, 0, 0.5], ["Zr", "4d", 0.25, 0.25, 0.75], ["O", "4e", 0, 0.25, 0.1273], ["O", "4e", 0, 0.25, 0.4147], ["O", "4e", 0, 0.25, 0.8339], ["O", "16j", 0.2089, 0.0406, 0.6252]], "relaxed_in": "r²SCAN+U (U = 1 eV on Ce)", "starting_structure": "a guess, made by putting other elements into another crystal's structure, with its cell estimated from like compounds, by learned potentials and a fit to DFT's volumes"}, "values": {"magnetic_order": "ferromagnetic", "kind_of_order_is_decided_in_this_method": true, "net_moment_μB_per_formula_unit": 7.0, "magnetisation_T": 0.53, "site_moments_μB": {"Ce": 0.92, "Am": 5.43, "O1": -0.04}, "with_spin_orbit": {"sizes_of_spin_moments_μB": {"Ce": 0.92, "Am": 5.25}, "net_spin_moment_μB_per_formula_unit": 6.84}, "without_it_on_the_same_k_points": {"sizes_of_spin_moments_μB": {"Ce": 0.92, "Am": 5.43}, "net_spin_moment_μB_per_formula_unit": 7.0}, "list_of_orders": [{"order": "parallel spins", "energy_meV_per_magnetic_atom": 0}, {"order": "spins opposed in none of the Am–Am pairs at 3.79 Å, half at 6.55 Å and half of the Ce–Ce pairs at 3.78 Å", "energy_meV_per_magnetic_atom": 1.8}, {"order": "spins opposed in half of the Am–Am pairs at 3.79 Å, half at 6.55 Å and half of the Ce–Ce pairs at 3.78 Å", "energy_meV_per_magnetic_atom": 2.8}, {"order": "spins opposed in all of the Am–Am pairs at 3.79 Å, all at 6.55 Å and all of the Ce–Ce pairs at 3.78 Å", "energy_meV_per_magnetic_atom": 5.2}, {"order": "Am opposed to Ce", "energy_meV_per_magnetic_atom": 7.4}]}, "ground_state": {"method": "r²SCAN+U", "program": "dft", "energy_above_hull_meV_per_atom": 0}, "notes_on_the_results": {"notes": ["By their coarse meshes of k-points, the list's energies can be several meV off.", "This is the lowest state found from 12 collinear starts. The list's distances and energies, per Ce or Am atom, are from rougher runs with fewer k-points, on the structure relaxed from parallel spins. With the full k-points, and relaxed only where that promised a gain, the best other state lies 1.6 meV per Ce or Am atom higher. The list leaves out further states, from +3.0 up."]}}